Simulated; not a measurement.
{"material": "amorphous SiO₂/largely crystalline HfO₂ with an oxide layer of 50% Be and 50% Ra", "family": "dipole layers between amorphous silica and largely crystalline hafnia", "design": {"dopant": "Ra", "codopant": "Be", "share": 50}, "added_cations_1e14_per_cm2": {"Be": 3.63, "Ra": 3.63}, "method": "Learned potentials made this structure. NEP89 quenched the two films, and PET-MAD relaxed them, and then, with every mass set to 25 u, melted the middle of the stack at 5000 K, held it at 3200 K for 4.5 ps, cooled it to 1400 K in 9 ps and then to 100 K, and relaxed it. r²SCAN at 500 eV (PAW, Γ point, dipole correction) then relaxed it for up to 12 steps, towards 0.12 eV/Å. Atoms tagged 0 stayed where the potentials put them, and those tagged 2 moved as one body. The undoped stacks' and crystalline oxides' values were calculated beforehand in the DFT code, with the same PAW files. A threshold shift is the vacuum step of a blank, which is the same stack with a layer of HfO₂, less this stack's.", "check_against_measurements": "This method missed its check: for six elements, differences between mean shifts were 0.32 V off, where 0.25 was allowed and predicting no change gives 0.44. That supports a large change's direction, and not its size. The other quantities are unchecked. No measured shift was compared for Be. No measured shift was compared for Ra.", "limits": "There is no silicon channel, gate metal or fixed charge, and the layer was put at the interface by hand. The potentials have no explicit long-range electrostatics. PET-MAD's energies favour large dipoles more than r²SCAN's do, so it probably exaggerates differences between layers. The slab's free faces can set its gap. The melt's height is fixed by an assumed volume for each oxide, which the added thickness mostly repeats.", "note": "This is one small glass. Its step scatters from glass to glass by 0.6 to 1.2 V, depending on the layer, so only the mean of many is a prediction. A state's shares are as the DFT code divides it among the atoms, and another division would give other shares.", "zero_of_the_shifts": "The blank only adds HfO₂ to HfO₂, which should shift nothing, yet its vacuum step lies 0.26 ± 0.05 V from that of the stack with no layer, for an unknown cause. So the zero of these shifts is unsure by about that much, and those from the blank were mostly more negative than the measured ones.", "threshold_shift_of_all_cells_V": {"mean": -0.628, "standard_error": 0.077, "cells": 128, "mean_from_the_stack_with_no_layer": -0.363}, "r2SCAN": {"vacuum_step_hafnia_less_silica_eV": -1.195, "slab_gap_eV": 4.041, "highest_filled_state_shares": {"O": 0.95, "Si": 0.02, "Hf": 0.0, "Ra": 0.02, "Be": 0.01}, "lowest_empty_state_shares": {"O": 0.5, "Si": 0.01, "Hf": 0.42, "Ra": 0.06, "Be": 0.01}, "threshold_shift_V": -0.397, "largest_force_left_eV_per_angstrom": 0.702, "dopants": {"Be": {"effective_coordination_number": 2.84, "oxygen_bond_angstrom": 1.538, "share_of_its_oxygens_on_Si": 0.33, "share_of_its_oxygens_on_Hf": 0.67}, "Ra": {"effective_coordination_number": 5.59, "oxygen_bond_angstrom": 2.811, "share_of_its_oxygens_on_Si": 0.43, "share_of_its_oxygens_on_Hf": 0.57}}, "Si_O_Si_bridges": 44, "oxygens_on_one_Si": 8, "O_O_bonds": 0}, "structure_from_the_learned_potentials": {"cell_angstrom": [10.5, 10.5, 29.0], "elements": "O O O Si O Si O Si O O O Si Si O Si O Si O O Si O O O Si Si O O O Si Si O Si O Si O Si O Si O Si O O Si O Si O O O O Si O O O O O O O O O O Si O Si O Si O O O O O Si O O O O O Hf O Hf Hf Hf Hf O O O O Hf O O Hf O O Hf O O Hf O O Hf O O O Hf O O O O Hf O Hf Hf O O O Hf O Hf O Hf O Hf O O Hf O O O O O O O O O O Hf Hf O Hf O Hf O O Hf O Ra O Ra O Be Be O O Be O O Be Ra O Ra O", "tags": "0001011001011100000101101101110001101010100110110100101011000011010100011111211122112121222222122211211121212212221112121112222121121121221221121111111111111111", "positions_angstrom": [[5.747, 2.725, 7.725], [1.735, 3.892, 5.756], [0.318, 4.396, 7.903], [6.192, 3.147, 9.212], [6.294, 5.914, 7.585], [4.165, 1.401, 12.63], [2.27, 4.031, 9.849], [0.259, 4.372, 6.276], [9.318, 0.576, 5.495], [10.272, 2.995, 12.557], [5.131, 6.697, 5.489], [9.237, 2.108, 13.474], [0.956, 4.841, 9.35], [1.205, 5.194, 12.814], [8.843, 1.992, 6.155], [10.344, 5.91, 5.872], [7.461, 5.685, 8.687], [9.013, 8.357, 6.135], [1.593, 8.544, 7.859], [6.786, 8.149, 10.538], [6.5, 4.325, 5.534], [5.747, 8.969, 9.617], [7.247, 3.785, 11.896], [5.953, 2.95, 6.136], [1.621, 7.974, 9.347], [6.161, 8.289, 12.019], [3.918, 0.04, 8.722], [10.338, 4.701, 10.526], [7.757, 4.533, 13.246], [4.267, 8.975, 9.029], [9.634, 3.344, 5.665], [9.035, 6.769, 6.337], [1.346, 0.962, 8.527], [3.6, 3.843, 10.792], [5.733, 1.884, 12.761], [6.416, 5.857, 5.956], [0.426, 8.626, 10.305], [2.049, 9.017, 6.376], [6.646, 1.922, 10.201], [10.226, 0.905, 8.558], [7.097, 6.627, 9.991], [4.352, 7.884, 7.828], [3.193, 3.701, 6.484], [1.402, 6.402, 9.3], [10.407, 4.571, 12.156], [0.735, 9.336, 5.519], [3.059, 8.391, 9.997], [3.482, 1.792, 14.035], [9.304, 1.963, 7.724], [6.969, 2.184, 11.772], [8.743, 6.346, 7.909], [9.842, 10.011, 7.831], [6.755, 5.365, 14.109], [4.4, 3.028, 5.571], [10.007, 9.482, 12.307], [3.531, 5.275, 6.966], [4.934, 3.916, 9.859], [3.514, 2.337, 11.43], [7.236, 1.981, 5.82], [2.794, 10.474, 6.484], [9.833, 9.723, 6.231], [7.792, 6.409, 5.381], [9.59, 9.661, 10.754], [8.21, 8.951, 10.42], [3.943, 6.858, 6.592], [9.782, 0.626, 10.1], [7.516, 4.09, 9.004], [9.102, 5.369, 12.796], [2.828, 7.73, 5.778], [3.059, 2.506, 7.607], [2.815, 0.906, 7.836], [8.225, 1.358, 12.395], [5.749, 2.747, 20.003], [4.201, 8.006, 13.713], [4.334, 9.579, 16.762], [7.543, 9.482, 16.328], [0.476, 5.537, 23.188], [3.169, 5.934, 14.99], [2.81, 6.341, 13.082], [0.507, 1.293, 19.355], [2.227, 8.201, 22.084], [7.475, 5.538, 23.188], [3.736, 3.055, 17.839], [10.321, 10.385, 18.214], [7.477, 6.79, 21.605], [5.752, 7.762, 20.018], [9.225, 8.201, 22.086], [8.292, 3.278, 14.216], [7.474, 4.066, 21.801], [5.723, 2.95, 22.09], [0.475, 9.316, 21.801], [9.224, 4.39, 23.616], [7.477, 0.285, 23.194], [7.473, 1.539, 21.613], [3.616, 7.273, 17.777], [0.476, 0.284, 23.195], [5.73, 9.638, 23.616], [2.226, 4.388, 23.618], [2.009, 3.95, 18.312], [0.622, 5.263, 17.706], [7.478, 9.318, 21.797], [7.835, 7.098, 17.678], [7.603, 6.51, 19.59], [7.62, 10.061, 18.801], [5.72, 1.582, 23.567], [6.832, 1.775, 17.484], [2.224, 6.83, 23.556], [0.405, 6.435, 19.414], [5.725, 6.833, 23.558], [3.974, 5.537, 23.186], [4.016, 7.698, 15.71], [3.972, 4.064, 21.798], [9.223, 9.636, 23.619], [9.227, 1.58, 23.567], [2.491, 9.002, 18.157], [9.197, 7.913, 19.82], [6.13, 10.368, 17.322], [2.223, 1.578, 23.569], [9.02, 8.913, 17.742], [5.723, 4.392, 23.612], [4.002, 1.765, 19.444], [0.646, 7.922, 18.034], [5.278, 0.308, 19.155], [2.223, 2.947, 22.093], [0.475, 6.789, 21.603], [3.976, 6.79, 21.603], [2.228, 9.635, 23.614], [2.35, 5.44, 19.634], [9.228, 6.831, 23.56], [9.189, 5.307, 19.554], [2.051, 8.556, 16.102], [0.475, 1.537, 21.611], [2.129, 2.73, 19.981], [2.453, 8.055, 19.937], [9.223, 2.949, 22.092], [4.181, 6.574, 19.521], [3.972, 1.538, 21.611], [5.728, 8.201, 22.084], [1.694, 7.932, 12.736], [3.978, 0.285, 23.194], [3.98, 9.317, 21.8], [9.133, 2.206, 19.738], [7.264, 1.422, 19.5], [0.475, 4.064, 21.801], [1.542, 10.49, 14.336], [5.765, 6.922, 16.045], [4.812, 3.768, 15.294], [4.161, 10.316, 12.339], [4.815, 8.941, 12.612], [0.643, 8.497, 11.943], [2.451, 0.351, 18.986], [0.677, 2.527, 17.817], [6.412, 6.558, 17.321], [3.757, 5.031, 11.888], [9.884, 1.232, 14.588], [0.684, 7.957, 16.448], [7.851, 7.91, 14.247], [9.85, 8.318, 15.918], [8.986, 3.668, 17.02], [5.901, 5.68, 18.558]]}, "structure_after_r2SCAN": {"cell_angstrom": [10.5, 10.5, 29.0], "elements": "O O O Si O Si O Si O O O Si Si O Si O Si O O Si O O O Si Si O O O Si Si O Si O Si O Si O Si O Si O O Si O Si O O O O Si O O O O O O O O O O Si O Si O Si O O O O O Si O O O O O Hf O Hf Hf Hf Hf O O O O Hf O O Hf O O Hf O O Hf O O Hf O O O Hf O O O O Hf O Hf Hf O O O Hf O Hf O Hf O Hf O O Hf O O O O O O O O O O Hf Hf O Hf O Hf O O Hf O Ra O Ra O Be Be O O Be O O Be Ra O Ra O", "tags": "0001011001011100000101101101110001101010100110110100101011000011010100011111211122112121222222122211211121212212221112121112222121121121221221121111111111111111", "positions_angstrom": [[5.747, 2.725, 7.725], [1.735, 3.892, 5.756], [0.318, 4.396, 7.903], [6.222, 3.106, 9.214], [6.294, 5.914, 7.585], [4.115, 1.288, 12.553], [2.322, 4.028, 9.799], [0.259, 4.372, 6.276], [9.318, 0.576, 5.495], [10.238, 2.828, 12.463], [5.131, 6.697, 5.489], [9.226, 1.962, 13.412], [0.985, 4.818, 9.344], [1.202, 4.996, 12.837], [8.843, 1.992, 6.155], [10.344, 5.91, 5.872], [7.461, 5.685, 8.687], [9.013, 8.357, 6.135], [1.593, 8.544, 7.859], [6.801, 8.163, 10.52], [6.5, 4.325, 5.534], [5.777, 8.975, 9.571], [7.299, 3.588, 11.772], [5.953, 2.95, 6.136], [1.634, 7.963, 9.346], [6.17, 8.299, 11.988], [3.918, 0.04, 8.722], [10.377, 4.604, 10.504], [7.748, 4.372, 13.116], [4.279, 8.978, 9.027], [9.634, 3.344, 5.665], [9.035, 6.769, 6.337], [1.346, 0.962, 8.527], [3.614, 3.751, 10.776], [5.71, 1.729, 12.65], [6.416, 5.857, 5.956], [0.451, 8.64, 10.292], [2.049, 9.017, 6.376], [6.668, 1.803, 10.102], [10.226, 0.905, 8.558], [7.107, 6.634, 9.983], [4.352, 7.884, 7.828], [3.193, 3.701, 6.484], [1.387, 6.394, 9.307], [10.422, 4.41, 12.128], [0.735, 9.336, 5.519], [3.078, 8.373, 9.987], [3.433, 1.726, 13.931], [9.304, 1.963, 7.724], [6.975, 2.002, 11.692], [8.743, 6.346, 7.909], [9.842, 10.011, 7.831], [6.676, 5.229, 13.842], [4.4, 3.028, 5.571], [10.058, 9.473, 12.313], [3.531, 5.275, 6.966], [4.97, 3.86, 9.879], [3.504, 2.213, 11.317], [7.236, 1.981, 5.82], [2.794, 10.474, 6.484], [9.833, 9.723, 6.231], [7.792, 6.409, 5.381], [9.618, 9.666, 10.772], [8.243, 8.938, 10.434], [3.943, 6.858, 6.592], [9.796, 0.625, 10.098], [7.516, 4.09, 9.004], [9.102, 5.214, 12.723], [2.828, 7.73, 5.778], [3.059, 2.506, 7.607], [2.815, 0.906, 7.836], [8.213, 1.166, 12.357], [5.981, 1.993, 19.946], [4.172, 7.802, 13.588], [4.992, 9.456, 15.867], [7.992, 9.054, 16.183], [0.709, 4.748, 23.111], [3.175, 5.802, 14.987], [2.798, 6.195, 13.099], [0.769, 0.626, 19.32], [2.46, 7.412, 22.006], [7.708, 4.748, 23.111], [4.0, 2.217, 17.715], [10.865, 9.455, 18.322], [7.71, 6.001, 21.527], [6.028, 7.089, 19.976], [9.458, 7.412, 22.009], [8.24, 3.131, 14.118], [7.707, 3.277, 21.723], [5.956, 2.161, 22.013], [0.708, 8.527, 21.723], [9.457, 3.6, 23.538], [7.71, -0.504, 23.117], [7.706, 0.75, 21.535], [3.956, 7.299, 17.823], [0.709, -0.505, 23.117], [5.963, 8.849, 23.538], [2.459, 3.598, 23.541], [2.316, 3.156, 18.211], [0.848, 4.404, 17.711], [7.711, 8.529, 21.72], [8.022, 6.574, 17.55], [7.808, 5.886, 19.458], [8.035, 9.521, 18.647], [5.954, 0.793, 23.489], [7.264, 1.325, 17.417], [2.457, 6.041, 23.479], [0.583, 5.652, 19.293], [5.958, 6.044, 23.481], [4.207, 4.748, 23.109], [4.212, 7.562, 15.634], [4.205, 3.275, 21.721], [9.456, 8.847, 23.541], [9.46, 0.791, 23.489], [2.271, 8.391, 18.284], [9.437, 7.166, 19.76], [6.521, 10.003, 16.999], [2.456, 0.788, 23.492], [9.273, 8.242, 17.557], [5.956, 3.603, 23.535], [4.294, 1.011, 19.336], [0.741, 6.988, 17.787], [5.579, -0.352, 18.794], [2.456, 2.158, 22.016], [0.708, 6.0, 21.526], [4.209, 6.001, 21.526], [2.461, 8.846, 23.536], [2.784, 4.763, 19.347], [9.461, 6.042, 23.483], [9.315, 4.61, 19.393], [2.245, 8.305, 16.195], [0.708, 0.748, 21.534], [2.36, 2.048, 19.902], [2.421, 7.244, 19.894], [9.456, 2.16, 22.015], [4.379, 6.09, 19.338], [4.206, 0.749, 21.534], [5.961, 7.412, 22.007], [1.615, 7.746, 12.71], [4.211, -0.504, 23.116], [4.213, 8.528, 21.722], [9.434, 1.521, 19.709], [7.584, 0.777, 19.398], [0.708, 3.275, 21.724], [1.616, 10.282, 14.404], [5.875, 6.611, 15.963], [4.917, 3.636, 15.129], [4.071, 10.191, 12.305], [4.779, 8.833, 12.584], [0.65, 8.449, 11.932], [2.715, -0.359, 19.156], [0.99, 1.691, 17.693], [6.574, 6.125, 17.167], [3.765, 4.876, 11.926], [9.911, 1.223, 14.62], [0.962, 7.394, 16.245], [8.015, 7.641, 14.025], [10.155, 7.843, 15.714], [9.307, 2.991, 16.788], [5.996, 5.195, 18.318]]}, "run_times": ["melt and quench of 2 cells with the learned potential PET-MAD, 64 runs (160 atoms): 2,158 to 6,108 s each on 4 vCPUs (AMD EPYC, Intel Xeon).", "r²SCAN relaxation, 128 runs (160 atoms): 242 to 1,417 s each on 16 vCPUs (AMD EPYC, Intel Xeon).", "HSE06 single point, 4 runs (160 atoms): 644 to 973 s each on 16 vCPUs (AMD EPYC, Intel Xeon)."]}